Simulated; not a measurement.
{"formula": "Cs2CuHgCl6", "space_group": "I4/mmm", "property": "magnetic ground state among collinear orders", "method": {"name": "r²SCAN+rVV10", "program": "dft", "known_error": "On insulators without a U in our tests, it told rightly whether a magnet has a net moment or is an antiferromagnet in 124 of 135, missed measured ordered moments by 0.4 μB on average, and gave an order to 9 of 22 that really have none. Its competing phases and elements may have used any of our builds. Put on one zero, their energies agreed within 0.13 meV per atom in nine of ten, but about one magnetic run in fifty ended in another state."}, "notes": ["The moments are spins alone, and a site's is that within a sphere whose radius is about 0.4 of its atom's shortest bond.", "A label such as Cl2 counts that element's sites, in the structure's order.", "The values with spin–orbit coupling rest on a further run, with no atom moved and the spins started along c. All the others leave it out.", "Without a U, the gap in r²SCAN+rVV10 of a compound with moments on an open d shell can be several times too narrow."], "caution": "Some of these results are doubtful; see the notes after them.", "values": {"magnetic_order": "antiferromagnetic", "kind_of_order_is_decided_in_this_method": true, "net_moment_μB_per_formula_unit": 0.0, "site_moments_μB": {"Cu": [0.53, -0.53], "Cl2": [0.07, -0.07]}, "with_spin_orbit": {"sizes_of_spin_moments_μB": {"Cu": 0.53}}, "without_it_on_the_same_k_points": {"sizes_of_spin_moments_μB": {"Cu": 0.53}}, "list_of_orders": [{"order": "the ground state's order (spins opposed in half of the Cu–Cu pairs at 7.31 Å and half at 7.35 Å)", "energy_meV_per_magnetic_atom": -3.8}, {"order": "parallel spins", "energy_meV_per_magnetic_atom": 0}, {"order": "spins opposed in all of the Cu–Cu pairs at 7.31 Å and half at 7.35 Å", "energy_meV_per_magnetic_atom": 3.0}, {"order": "spins opposed in none of the Cu–Cu pairs at 7.31 Å and all at 7.35 Å", "energy_meV_per_magnetic_atom": 4.9}]}, "structure": {"cell": {"a": 7.306, "c": 10.446}, "sites": [["Cs", "4d", 0, 0.5, 0.25], ["Cu", "2a", 0, 0, 0], ["Hg", "2b", 0, 0, 0.5], ["Cl", "4e", 0, 0, 0.2728], ["Cl", "8h", 0.2212, 0.2212, 0]], "relaxed_in": "r²SCAN+rVV10", "starting_structure": "a calculated one, made by putting other elements into a structure from the Materials Project or the Crystallography Open Database and relaxing it with the learned potential PET-OMat"}, "ground_state": {"method": "r²SCAN+rVV10", "program": "dft", "energy_above_hull_meV_per_atom": 0}, "notes_on_the_results": {"notes": ["By their coarse meshes of k-points, the list's energies can be several meV off.", "Spins are opposed in half of the Cu–Cu pairs at 7.31 Å and in half at 7.35 Å. The spins form alternating (101) layers, 6.0 Å apart. With its spins parallel, the net moment is 1.00 μB per formula unit, which counts the spin outside the spheres too.", "This is the lowest state found from five collinear starts. The list's distances and energies, per Cu, are from rougher runs with fewer k-points, on the structure relaxed from parallel spins. With the full k-points, and relaxed only where that promised a gain, this state lies 3.9 meV per Cu below parallel spins. Relaxing this order promised next to no gain, so its structure is the one to which the parallel start relaxed. The list leaves out the state without moments, which lies at +226."]}}